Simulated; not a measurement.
{"formula": "BaBiS2F", "space_group": "P4/nmm", "property": "effective masses", "method": {"name": "r²SCAN+rVV10 without spin–orbit coupling or phonons, as the bare bands' conductivity masses, averaged over each edge's carriers at 300 K", "program": "The DFT code and BoltzTraP2 26.3.1", "known_error": "Without spin–orbit coupling, masses in compounds of Tl, Pb, Bi, Po or At can be far off, and in our tests on two lead chalcogenides were about four times the measured ones or more."}, "notes": ["A carrier's mass is the harmonic mean over directions.", "The distance to the next band is the least at one k-point, among the states within 0.1 eV of the edge.", "Spin–orbit coupling on its heavy atoms can change the masses markedly.", "Coordinates of k are in the reciprocal axes of the conventional cell.", "The remaining notes are on the crystal's structure and ground state.", "The ground state's two gaps alone don't show whether spin–orbit coupling has inverted the bands.", "Without spin–orbit coupling, the gap in r²SCAN+rVV10 of a compound of Pb, Bi or Po can be far wider than the real one, as it is in PbTe and Bi₂Te₃.", "With spin–orbit coupling a gap in r²SCAN+rVV10 is usually too narrow, unless the bands are inverted, so it needn't be nearer the real one than the gap without."], "structure": {"origin_choice": 2, "cell": {"a": 4.143, "c": 14.242}, "sites": [["Ba", "2c", 0.25, 0.25, 0.112], ["Bi", "2c", 0.25, 0.25, 0.6244], ["S", "2c", 0.25, 0.25, 0.3909], ["S", "2c", 0.25, 0.25, 0.7979], ["F", "2a", 0.75, 0.25, 0]], "relaxed_in": "r²SCAN+rVV10", "starting_structure": "a calculated one from the Alexandria database"}, "values": {"electron_mass_mₑ": 0.22, "electron_masses_by_direction_mₑ": {"in the ab plane": 0.15, "along c": 38}, "electron_density_of_states_mass_mₑ": 1.3, "effective_density_of_conduction_states_at_300_K_per_cm3": 3.8e+19, "conduction_bottom_at": "near k = (0.47, 0, 0)", "distance_to_the_next_conduction_band_eV": 0.0, "hole_mass_mₑ": 0.5, "hole_masses_by_direction_mₑ": {"in the ab plane": 0.33, "along c": 37}, "hole_density_of_states_mass_mₑ": 2.1, "effective_density_of_valence_states_at_300_K_per_cm3": 7.5e+19, "valence_top_at": "near k = (0.47, 0, 0)", "distance_to_the_next_valence_band_eV": 0.0}, "ground_state": {"method": "r²SCAN+rVV10", "program": "dft", "energy_above_hull_meV_per_atom": 26, "magnetic_order": "none"}, "run_times": {"this_property": ["r²SCAN+rVV10 single point with band energies, 2 runs (10 atoms, 36 k-points): 8 s (bands at 2 k-points) and 10 s (bands at 30 k-points) on 4 vCPUs (AMD EPYC).", "r²SCAN+rVV10 single point with band energies, 5 runs (10 atoms, 36 k-points): from 7 s (bands at 247 k-points) to 19 s (bands at 320 k-points) on 16 vCPUs (AMD EPYC), summing to 66 s.", "BoltzTraP2, band interpolation and Boltzmann transport (10 atoms, 6 bands, 597 irreducible k-points): 20 s on 4 vCPUs (AMD EPYC).", "Together these used 20 vCPU-minutes."]}}